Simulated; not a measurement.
{"formula": "Li3NpSn2S6", "space_group": "C2/m", "property": "plasma frequency and Fermi velocity", "method": {"name": "r²SCAN", "program": "The DFT code and BoltzTraP2 26.3.1", "known_error": "In our tests on 28 metals, its plasma frequencies missed the measured ones by 13% in the median and were mostly too high, most of all in the magnets Fe and FeSn, at 1.7 and 2.6 times the measured."}, "notes": ["BoltzTraP2 interpolated the bands from 138 irreducible k-points. The sums over the Fermi surface are at 300 K, without spin–orbit coupling. The plasma frequency is Drude's, unscreened. All electrons are taken to have one mean free path λ, which isn't calculated. Correlations that make electrons heavier are left out.", "In reality an actinide's 5f bands are much changed by spin–orbit coupling and by correlation, which are left out, so these figures are only a rough guide wherever those bands reach the Fermi level.", "These are the figures of the magnetic order that is given, and can change much with that order.", "The remaining notes are on the crystal's structure and ground state.", "A partly filled 5f shell has several states in r²SCAN, and a calculation can end in one that is up to 0.1 eV per atom above the lowest, with another gap and another ranking of the magnetic orders.", "The ground state's moments on neptunium are the spins alone, without the orbital moments that spin–orbit coupling brings. The real moments on neptunium, and their order, may be quite different, or they may vanish.", "r²SCAN can give a metal moments that are too large, or that the real one lacks, and can choose the wrong order."], "caution": "The crystal's structure or ground state is in some doubt; see the notes after the results.", "values": {"plasma_frequency_eV": 2.13, "rms_fermi_velocity_1e5_m_per_s": 3.41, "resistivity_times_mean_free_path_1e-16_ohm_m2": 39.5, "lowest_plasma_frequency_eV": 1.22, "highest_plasma_frequency_eV": 2.57, "resistivity_times_mean_free_path_along_best_axis_1e-16_ohm_m2": 27.0, "resistivity_times_mean_free_path_along_worst_axis_1e-16_ohm_m2": 97.8}, "structure": {"cell": {"a": 6.884, "b": 11.843, "c": 6.541, "beta": 110.77}, "sites": [["Li", "2a", 0, 0, 0], ["Li", "4g", 0, 0.3281, 0], ["Np", "2d", 0, 0.5, 0.5], ["Sn", "4h", 0, 0.1656, 0.5], ["S", "4i", 0.2637, 0, 0.7509], ["S", "8j", 0.2466, 0.3385, 0.7535]], "relaxed_in": "r²SCAN", "starting_structure": "a calculated one from the Alexandria database"}, "ground_state": {"method": "r²SCAN", "program": "dft", "energy_above_hull_meV_per_atom": 74, "magnetic_order": "antiferromagnetic", "kind_of_order_is_decided_in_this_method": false}, "notes_on_the_results": {"notes": ["The plasma frequency is 2.57 eV at 5° from a, 2.36 along b and 1.22 at 5° from the normal to the ab plane, with a root mean square of 2.13. On their own k-mesh, these sums have 0.31 states per eV and atom at the Fermi level.", "The resistivity times λ is 27.0 × 10⁻¹⁶ Ω m² at 4° from a, 34.8 along b and 97.8 at 4° from the normal to the ab plane, with a harmonic mean of 39.5.", "The remaining notes are on the crystal's structure and ground state.", "The magnetic order is undecided, since the lowest states are too close to rank with confidence.", "The ground state's Fermi level lies about 0.4 eV below a gap of about 0.3 eV, with 2 holes between them for every 24 atoms. r²SCAN puts the filled 5f levels of neptunium too high and the empty ones too low, which can close a gap."]}, "run_times": {"this_property": ["r²SCAN single point with band energies, 3 runs (24 atoms, 180 k-points, spin-polarised): from 1.9 min (bands at 138 k-points) to 5.5 min (bands at 320 k-points) on 16 vCPUs, summing to 10 min.", "BoltzTraP2, band interpolation and Boltzmann transport, 2 runs (24 atoms, 8 bands): 3 s (58 irreducible k-points) and 3 s (138 irreducible k-points) on 4 vCPUs (AMD EPYC).", "Together these used 2.7 vCPU-hours."]}}